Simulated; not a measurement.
{"material": "amorphous La₂Hf₂O₇", "defect": "electrons trapped by the film itself, singly and as a closed-shell pair", "method": "These results are calculated by density functional theory, in the hybrid HSE06 unless a key names another functional. The film is modelled by 6 periodic cells, with no surface, which were chosen from 8 for a low energy and a wide gap. First the learned potential PET-MAD-S 1.6 quenched them from the melt at about 80 K/ps, with springs to keep hot anions from pairing. r²SCAN then aged each by keeping whichever of over 100 local disturbances lowered it, and r²SCAN+rVV10 relaxed it to zero stress. Plain r²SCAN then relaxed its atoms once more. Each site is one cell, with the deepest trap that was found in it at each charge. A pair can lie elsewhere than a single carrier, or switch several bonds, so U needn't be one trap's. Our plane-wave PAW DFT code relaxed each charge at fixed volume and spin, first in r²SCAN (500 eV) from distorted starts and from the neighbouring charges' structures, and then in HSE06 (450 eV) from the best of those, at Γ. Spin–orbit coupling and zero-point motion are left out. Charged cells have Kumagai and Oba's correction, and vertical levels that of Gake et al., both in our own code, with the film's dielectric constants from perturbation theory in r²SCAN, at Γ in one to three of its cells.", "known_error": "In our tests, mostly on vacancies, H and main-group guests in oxides and nitrides, a site's thermodynamic level in HSE06 moved by 0.05 eV in VASP at the same structures (root mean square), by 0.2 in a cell four times as large, and by 0.2 with 60% more starts, which moved a mean of six sites by 0.1. Most hardly moved, and a few by 1 eV or more. Those starts moved HSE06's vertical levels by 0.4 eV, and formation energies in both HSE06 and r²SCAN by 0.2, apart from two sites in Si₃N₄. Where we compared them, HSE06's gaps of such cells lay from about 1.5 eV under measured ones (SiO₂ and AlN) to about 1 over (Nb₂O₅), so whether a level near an edge is in a real film's gap isn't settled.", "check_against_measurements": "In HSE06, eleven vertical levels in amorphous oxides were 0.9 eV from measured absorption, photoemission and detrapping energies (root mean square), which misses our bar of 0.6, though an absorption also has the attraction that these leave out. The error in a change was 1.2 eV, against 2.1 for predicting none. HSE06's thermodynamic levels in two silicate glasses failed against redox potentials in melts: under 80% of pairs were in order, and changes were worse than predicting none. A melt compensates each charge and these cells don't, and the errors follow the defect's charge, by about 1 eV for each unit.", "definitions": "A level is the Fermi level at which two relaxed charges are equal in energy, whatever barrier lies between them. A vertical level keeps the atoms of its first charge, and has no attraction between electron and hole. Each method's edges are its own highest filled and lowest empty levels of the same cell with nothing added. They can be tail states, and they and the film's own traps can lie on the miscoordinated atoms that a fast quench leaves. U is the level at which a charge gains an electron less that at which it loses one. A carrier counts as spread if under about half of it lies in a sphere of 15 atoms' volume. So small a cell can't hold a shallow, hydrogen-like state. A state with no unpaired electron is spin-restricted. Each method has its own state of each charge, which is the lowest that it found, except that one with a spread carrier has to be 0.7 eV lower to count. Charges that weren't tried can be lower, as the film itself can trap further carriers. A bond is any contact within 0.45 Å of the covalent radii's sum that no third atom bridges at over 80°. An atom's spin or share is that in its Voronoi cell.", "charges_tried": ["0", "−1", "−2"], "site": "2 of 6", "the_host_cells_atoms_by_number_of_bonds_in_r2scan": {"Hf": {"5": 1, "6": 17, "7": 2}, "La": {"6": 1, "7": 10, "8": 9}, "O": {"3": 13, "4": 55, "5": 2}}, "structure_before_relaxing_made_from_the_r2scan_host": {"lattice_angstrom": [[11.857, -0.414, -0.099], [-0.416, 11.596, -0.217], [-0.102, -0.222, 11.508]], "positions_angstrom": {"Hf1": [1.47, 8.93, 4.31], "Hf2": [7.55, 11.41, 9.26], "Hf3": [2.29, 0.39, 5.08], "Hf4": [8.25, 9.56, 6.83], "Hf5": [4.91, 8.23, 5.99], "Hf6": [11.11, 3.63, 7.07], "Hf7": [2.68, 2.45, 7.59], "Hf8": [8.72, 3.78, 10.34], "Hf9": [5.84, 8.78, 2.05], "Hf10": [3.91, 6.33, 3.32], "Hf11": [2.47, 0.66, 10.66], "Hf12": [2.04, 5.89, 6.21], "Hf13": [1.35, 3.38, 4.1], "Hf14": [3.97, 5.89, 11.33], "Hf15": [1.48, 6.65, 9.42], "Hf16": [10.89, 9.5, 9.53], "Hf17": [10.26, 7.0, 11.41], "Hf18": [7.69, -0.51, 4.3], "Hf19": [4.22, 3.43, 1.7], "Hf20": [9.77, 8.72, 3.21], "La21": [5.21, -0.06, 6.84], "La22": [10.74, 7.18, 7.08], "La23": [10.96, 1.38, 10.07], "La24": [7.7, 6.03, 5.31], "La25": [7.95, 2.4, 7.23], "La26": [4.32, 0.1, 2.28], "La27": [1.73, 8.95, 0.97], "La28": [7.31, 5.66, 1.47], "La29": [10.96, 5.64, 3.89], "La30": [11.07, 0.12, 6.3], "La31": [4.85, 9.31, 10.22], "La32": [5.19, 2.8, 4.82], "La33": [0.51, 0.69, 2.02], "La34": [8.5, 10.74, 0.86], "La35": [9.25, 2.46, 13.62], "La36": [2.11, 9.68, 7.72], "La37": [7.42, 7.18, 9.24], "La38": [0.96, 4.46, 0.63], "La39": [5.74, 2.06, 10.44], "La40": [5.1, 4.9, 7.87], "O41": [9.47, 7.31, 1.72], "O42": [0.18, 6.56, 11.34], "O43": [2.83, 4.45, 7.37], "O44": [2.36, 5.15, 4.14], "O45": [7.68, 3.36, 12.08], "O46": [3.18, 9.29, 5.47], "O47": [6.01, 6.85, 7.01], "O48": [8.44, 7.58, 7.09], "O49": [0.46, 4.56, 5.57], "O50": [6.06, 12.42, 8.31], "O51": [9.37, 10.76, 10.06], "O52": [0.77, 7.41, 5.57], "O53": [10.29, 9.56, 7.52], "O54": [0.75, -0.14, 9.64], "O55": [4.74, 2.51, 7.17], "O56": [2.75, 0.4, 7.08], "O57": [2.85, 7.63, 10.77], "O58": [10.05, 2.2, 6.11], "O59": [8.96, -0.02, 7.62], "O60": [8.43, 0.64, 2.88], "O61": [0.64, 10.4, 5.58], "O62": [9.88, 5.11, 6.14], "O63": [6.47, 9.71, 5.75], "O64": [8.68, 4.9, 3.2], "O65": [0.57, 1.38, 4.38], "O66": [9.73, 7.69, 9.58], "O67": [5.12, 4.34, 0.11], "O68": [0.5, 8.48, 9.04], "O69": [8.51, 1.71, 10.03], "O70": [-0.65, 9.48, 0.07], "O71": [7.18, 9.48, 8.64], "O72": [-0.2, 3.97, 2.82], "O73": [-0.09, 8.36, 3.09], "O74": [9.03, 10.28, 4.98], "O75": [2.38, 5.06, 10.33], "O76": [3.85, 6.52, 5.47], "O77": [6.32, 11.29, 10.86], "O78": [8.59, 5.75, 10.93], "O79": [9.68, 7.43, 4.75], "O80": [12.14, 5.31, 7.94], "O81": [10.36, 10.38, 2.35], "O82": [3.57, -0.82, 9.81], "O83": [5.65, 10.54, 3.06], "O84": [0.52, 2.46, 7.78], "O85": [4.5, 9.31, 7.7], "O86": [6.87, 8.73, 0.28], "O87": [2.62, 2.49, 5.44], "O88": [9.87, 3.48, 8.65], "O89": [2.58, 7.15, 7.83], "O90": [4.27, 9.59, 1.01], "O91": [10.33, 0.79, 12.39], "O92": [1.82, 11.26, 0.56], "O93": [6.94, 0.99, 5.46], "O94": [1.8, 10.71, 3.19], "O95": [10.45, 3.43, 11.41], "O96": [7.0, 3.92, 9.13], "O97": [7.82, 9.27, 2.79], "O98": [5.08, 6.91, 1.48], "O99": [4.06, 1.74, 0.41], "O100": [5.15, 4.68, 3.15], "O101": [6.73, 4.14, 6.11], "O102": [5.57, 7.63, 3.92], "O103": [2.45, 2.71, 2.51], "O104": [5.44, 2.16, 2.59], "O105": [2.64, 7.91, 2.95], "O106": [3.31, 2.07, 9.43], "O107": [3.05, 5.3, 1.53], "O108": [5.27, 6.45, 9.89], "O109": [12.99, 1.82, -0.18], "O110": [3.8, 12.15, 4.46]}}, "gap_in_hse06_ev": 5.18, "gap_in_r2scan_ev": 4.05, "levels": [{"charges": "0/−1", "above_valence_edge_in_hse06_ev": 4.39, "below_conduction_edge_in_hse06_ev": 0.79, "above_valence_edge_in_r2scan_ev": 3.55}, {"charges": "−1/−2", "above_valence_edge_in_hse06_ev": 4.66, "below_conduction_edge_in_hse06_ev": 0.53, "above_valence_edge_in_r2scan_ev": 3.9}, {"charges": "0/−2", "above_valence_edge_in_hse06_ev": 4.52, "below_conduction_edge_in_hse06_ev": 0.66, "above_valence_edge_in_r2scan_ev": 3.73}], "vertical_levels": [{"from_charge": "−1", "to_charge": "0", "above_valence_edge_in_hse06_ev": 3.14, "below_conduction_edge_in_hse06_ev": 2.05}, {"from_charge": "−1", "to_charge": "−2", "above_valence_edge_in_hse06_ev": 5.42, "below_conduction_edge_in_hse06_ev": -0.23, "notes_on_hse06": ["Here it lies within the conduction band."]}, {"from_charge": "−2", "to_charge": "−1", "above_valence_edge_in_hse06_ev": 3.8, "below_conduction_edge_in_hse06_ev": 1.38}], "u_by_charge_in_hse06_ev": {"−1": 0.26}, "states_in_hse06": [{"charge": "0", "unpaired_electrons": 0, "lowest_of_the_charges_tried_at_fermi_levels": "below 4.39 eV", "unpaired_electrons_tried_in_either_method": [0], "starts": {"HSE06": 1, "r²SCAN": 2}, "largest_force_ev_per_angstrom": 0.018}, {"charge": "−1", "unpaired_electrons": 1, "carriers": "bound", "lowest_of_the_charges_tried_at_fermi_levels": "above 4.39 eV and below 4.66 eV", "correction_included_in_hse06_ev": 0.07, "atoms_with_most_spin": [{"atom": "La29", "spin": 0.26, "bonds": "O at 2.37, O at 2.51, O at 2.52, O at 2.58, O at 2.67, O at 2.69, O at 2.97, O at 3.12 Å"}, {"atom": "La38", "spin": 0.17, "bonds": "O at 2.36, O at 2.43, O at 2.45, O at 2.46, O at 2.55, O at 2.58 Å"}, {"atom": "Hf17", "spin": 0.14, "bonds": "O at 1.99, O at 2.04, O at 2.05, O at 2.06, O at 2.13 Å"}, {"atom": "O42", "spin": 0.1, "bonds": "Hf at 1.99, Hf at 2.13, La at 2.46, La at 3.12 Å"}], "other_minima": [{"uncorrected_energy_over_this_in_hse06_ev": 0.37, "unpaired_electrons": 1}], "unpaired_electrons_tried_in_either_method": [1], "starts": {"HSE06": 6, "r²SCAN": 12}, "largest_force_ev_per_angstrom": 0.015, "relaxed_positions_of_atoms_that_moved_over_0.15_angstrom": {"La29": [11.05, 5.74, 3.63], "O42": [0.15, 6.45, 11.01], "O62": [9.74, 5.07, 6.39], "O70": [-0.54, 9.37, 0.04]}}, {"charge": "−2", "unpaired_electrons": 0, "carriers": "bound", "lowest_of_the_charges_tried_at_fermi_levels": "above 4.66 eV", "correction_included_in_hse06_ev": 0.32, "trapped_pairs": [{"what": "a pair of electrons", "mainly_on": [{"atom": "La29", "share": 0.21, "bonds": "O at 2.40, O at 2.50, O at 2.55, O at 2.61, O at 2.78, O at 2.78, O at 2.79 Å"}, {"atom": "Hf17", "share": 0.2, "bonds": "O at 2.02, O at 2.04, O at 2.07, O at 2.14, O at 2.16 Å"}, {"atom": "La38", "share": 0.15, "bonds": "O at 2.36, O at 2.39, O at 2.48, O at 2.52, O at 2.58, O at 2.59 Å"}]}], "unpaired_electrons_tried_in_either_method": [0], "starts": {"HSE06": 1, "r²SCAN": 17}, "largest_force_ev_per_angstrom": 0.037, "relaxed_positions_of_atoms_that_moved_over_0.15_angstrom": {"Hf17": [10.34, 6.83, 11.49], "La24": [7.83, 5.94, 5.35], "La29": [11.07, 5.81, 3.46], "La38": [0.83, 4.65, 0.52], "O42": [-0.02, 6.25, 10.66], "O62": [9.66, 5.04, 6.52], "O68": [0.5, 8.48, 8.88], "O70": [-0.48, 9.28, 0.01], "O72": [-0.18, 3.82, 2.75], "O73": [-0.08, 8.59, 3.15], "O80": [12.26, 5.3, 7.72], "O88": [9.95, 3.31, 8.73], "O103": [2.53, 2.6, 2.63]}}]}